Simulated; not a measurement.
{"formula": "CoMnN2", "space_group": "I-42d", "property": "magnetic ground state among collinear orders", "method": {"name": "r²SCAN", "program": "dft", "known_error": "On metals of V to Ni other than oxides and halides in our tests, it told rightly whether a magnet has a net moment or is an antiferromagnet in 82 of 96, made strong magnets' net moments 14% too large on average, and gave moments to 13 of 22 that have no magnetic order. Its competing phases and elements may have used any of our builds. Put on one zero, their energies agreed within 0.13 meV per atom in nine of ten, but about one magnetic run in fifty ended in another state."}, "notes": ["The moments are spins alone, and a site's is that within a sphere whose radius is about 0.4 of its atom's shortest bond.", "The polarisation is averaged over about 0.1 eV, and is negative since it favours the spin of the negative moments.", "Moments that are too large can reverse the polarisation's sign, as they do in iron.", "r²SCAN can give a metal moments that are too large, or that the real one lacks, and can choose the wrong order.", "r²SCAN puts the magnetic metals Cr, Fe and Co too low in energy beside many of their compounds, so this crystal's energy above the hull may be too high."], "caution": "Some of these results are doubtful; see the notes after them.", "values": {"magnetic_order": "ferrimagnetic", "kind_of_order_is_decided_in_this_method": true, "net_moment_μB_per_formula_unit": 0.0, "site_moments_μB": {"Co": 2.06, "Mn": -2.22, "N": 0.18}, "spin_polarisation_at_fermi_level_percent": -97, "list_of_orders": [{"order": "the ground state's order (spins opposed in all of the Co–Mn pairs at 3.06 Å, none of the Co–Co pairs at 3.08 Å and all of the Co–Mn pairs at 4.38 Å)", "energy_meV_per_magnetic_atom": 0}, {"order": "spins opposed in all of the Co–Mn pairs at 3.06 Å, half of the Co–Co pairs at 3.08 Å and none of the Co–Mn pairs at 4.38 Å", "energy_meV_per_magnetic_atom": 97}, {"order": "spins opposed in half of the Co–Mn pairs at 3.06 Å, 3/4 of the Co–Co pairs at 3.08 Å and half of the Co–Mn pairs at 4.38 Å", "energy_meV_per_magnetic_atom": 123}]}, "structure": {"cell": {"a": 4.33, "c": 8.751}, "sites": [["Co", "4a", 0, 0, 0], ["Mn", "4b", 0, 0, 0.5], ["N", "8d", 0.2638, 0.25, 0.125]], "relaxed_in": "r²SCAN", "starting_structure": "a calculated one from the Alexandria database"}, "ground_state": {"method": "r²SCAN", "program": "dft", "energy_above_hull_meV_per_atom": 52}, "notes_on_the_results": {"notes": ["By their coarse meshes of k-points, the list's energies can be several meV off.", "Spins are opposed in all of the Co–Mn pairs at 3.06 Å and in none of the Co–Co pairs at 3.08 Å.", "This is the lowest state found from 20 collinear starts. The list's distances and energies, per Co or Mn atom, are from rougher runs with fewer k-points, on the structure relaxed from parallel spins. Some spins of a parallel start turned over by themselves, so there is no relaxed parallel state to compare with. The list leaves out further states, from +150 up.", "The spin of the positive moments has a gap of 0.09 eV, with the Fermi level within 0.05 eV of its upper edge."]}}